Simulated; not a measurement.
{"formula": "C24H20N2O12", "space_group": "P-1", "property": "band gap", "method": {"name": "HSE06, without phonons or spin–orbit coupling, but for the values that name the coupling", "program": "dft", "known_error": ""}, "notes": ["HSE06's band edges were sought on its k-mesh, at points where the ground state's bands lie at or near their edges, and where its own levels pointed to a narrower gap. So a place that symmetry doesn't fix is usually taken from those bands, and is only rough.", "Coordinates of k are in the reciprocal axes of the conventional cell."], "values": {"band_gap_eV": 3.65, "gap_type": "indirect", "valence_top_at": "zone-boundary point k = (0, 0.5, 0)", "conduction_bottom_at": "zone-boundary point k = (0.5, 0, −0.5)", "least_direct_gap_eV": 3.76, "least_direct_gap_at": "near k = (0.41, 0.03, −0.32)", "band_gap_with_spin_orbit_eV": 3.65}, "structure": {"cell": {"a": 6.342, "b": 9.462, "c": 9.739, "alpha": 66.36, "beta": 89.66, "gamma": 83.45}, "sites": [["C", "2i", 0.0101, 0.1438, 0.005], ["C", "2i", 0.0121, 0.3006, 0.0035], ["C", "2i", 0.1225, 0.9578, 0.8986], ["C", "2i", 0.1306, 0.101, 0.9048], ["C", "2i", 0.2152, 0.6691, 0.4873], ["C", "2i", 0.2378, 0.5306, 0.4678], ["C", "2i", 0.2568, 0.9204, 0.7866], ["C", "2i", 0.2803, 0.8004, 0.3753], ["C", "2i", 0.3195, 0.5245, 0.3368], ["C", "2i", 0.3469, 0.3741, 0.3202], ["C", "2i", 0.3645, 0.796, 0.2451], ["C", "2i", 0.3834, 0.6581, 0.2254], ["H", "2i", 0.0985, 0.0035, 0.3569], ["H", "2i", 0.1323, 0.491, 0.917], ["H", "2i", 0.1495, 0.6752, 0.5881], ["H", "2i", 0.1941, 0.4253, 0.5548], ["H", "2i", 0.2291, 0.1824, 0.8295], ["H", "2i", 0.2684, 0.9339, 0.5028], ["H", "2i", 0.3621, 0.0198, 0.3281], ["H", "2i", 0.4112, 0.901, 0.1591], ["H", "2i", 0.4483, 0.6541, 0.1239], ["H", "2i", 0.4601, 0.2816, 0.1894], ["O", "2i", 0.1057, 0.6553, 0.9167], ["O", "2i", 0.1436, 0.3854, 0.9114], ["O", "2i", 0.1658, 0.9377, 0.666], ["O", "2i", 0.3062, 0.2513, 0.4169], ["O", "2i", 0.453, 0.8832, 0.8196], ["O", "2i", 0.4237, 0.3874, 0.189], ["N", "2i", 0.255, 0.9475, 0.3912]], "relaxed_in": "r²SCAN+rVV10", "starting_structure": "a measured one from the Crystallography Open Database"}, "ground_state": {"method": "r²SCAN+rVV10", "program": "dft", "energy_above_hull_meV_per_atom": 168, "band_gap_eV": 2.83, "magnetic_order": "none"}, "notes_on_the_results": {"notes": ["Spin–orbit coupling doesn't change the gap in r²SCAN on this structure, and so is taken not to change HSE06's.", "The remaining notes are on the crystal's structure and ground state.", "Its volume ends 6% smaller than in the measured structure from which it began. The calculation leaves out thermal and zero-point expansion."]}, "run_times": {"this_property": ["HSE06 single point with band energies (58 atoms, 24 k-points, bands at 6 k-points): 28 s on 32 vCPUs (Intel Xeon).", "r²SCAN single point, 2 runs (58 atoms): 5 s (24 k-points) and 29 s (80 k-points) on 16 vCPUs.", "r²SCAN single point with band energies, 3 runs (58 atoms, 24 k-points): from 10 s (bands at 15 k-points) to 28 s (bands at 85 k-points) on 16 vCPUs, summing to 56 s.", "r²SCAN+SOC single point with band energies (58 atoms, 24 k-points, with a search for the band edges over many further k-points): 56 s on 16 vCPUs (Intel Xeon).", "Together these used 54 vCPU-minutes.", "Of these, the runs added for a study of the band edges with spin–orbit coupling (methods run: r²SCAN, r²SCAN+SOC) used 39 vCPU-minutes.", "A calculation may also rest on runs that weren't added for it."]}}